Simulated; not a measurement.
{"formula": "CsTbP4O12", "space_group": "P2_1", "property": "surface energy and band edges", "of": {"face": "(1 0 0)", "termination": "O, with O at 0.20 Å and P at 1.30 Å beneath it as cut"}, "method": {"name": "r²SCAN on a slab, with HSE06 for the band edges that are marked so", "program": "our DFT code", "known_error": "In our tests on ten faces, ionisation energies were on average 0.4 eV off in HSE06 and 0.8 in r²SCAN, and up to 1.1 and 1.7 too low (MgO), and seven faces' affinities 0.3 and 0.4 eV off on average, and up to 0.9 and 1.2; the surface energy is untested."}, "notes": ["The band edges are the crystal's own, and leave out the face's states in the gap.", "The cut isn't flat, but goes round some atoms.", "The cut breaks 10.1 Cs–O (3.21 to 3.37 Å) and 5.0 Tb–O (2.33 to 2.42 Å) bonds per nm², for the two new faces together.", "The band edges leave out the 4f levels of Tb, which may really lie in the gap and set the ionisation energy or the affinity.", "The slab is bare and stoichiometric. A learned potential (PET-OMat) chose its cut and starting positions, from which r²SCAN relaxed it, with its middle held. A reconstruction may have been missed.", "The remaining notes are on the crystal's structure and ground state.", "Tb is calculated as trivalent, with its 4f electrons held in the core, so their moment and levels are left out. Its PAW file is pslibrary's, regenerated with an added f projector that was set by agreement with VASP.", "Tb's filled 4f level can really lie above the anions' bands, and narrow the gap greatly.", "The gap in r²SCAN is usually too narrow, unless a real 4f level lies inside it."], "caution": "Some of these results are doubtful; see the notes after them.", "values": {"surface_energy_J_per_m2": 0.5, "ionisation_energy_eV": 8.51, "electron_affinity_eV": 2.4, "ionisation_energy_hse06_eV": 9.39, "electron_affinity_hse06_eV": 2.17, "gap_at_face_eV": 5.18, "filled_surface_states_above_valence_top_eV": 0.93, "tensile_surface_stress_averaged_over_directions_N_per_m": 0.8, "outer_atoms_move_out_from_slab_middle_A": {"O": 0.17}}, "structure": {"cell": {"a": 7.035, "b": 9.087, "c": 8.718, "beta": 100.08}, "sites": [["Cs", "2a", 0.1712, -0.0048, 0.1777], ["Tb", "2a", 0.3006, 0.1597, 0.6971], ["P", "2a", 0.1423, 0.5268, 0.5396], ["P", "2a", 0.1876, 0.5861, 0.2232], ["P", "2a", 0.4177, 0.3875, 0.0667], ["P", "2a", 0.4429, 0.7689, 0.6225], ["O", "2a", 0.0176, 0.1344, 0.8186], ["O", "2a", 0.0461, 0.1041, 0.4966], ["O", "2a", 0.156, 0.3893, 0.6322], ["O", "2a", 0.2187, 0.4916, 0.381], ["O", "2a", 0.2188, 0.4625, 0.0987], ["O", "2a", 0.2931, 0.6393, 0.6346], ["O", "2a", 0.3465, 0.6959, 0.2364], ["O", "2a", 0.3473, 0.9143, 0.5919], ["O", "2a", 0.3691, 0.3142, 0.9143], ["O", "2a", 0.4173, 0.2158, 0.4742], ["O", "2a", 0.4205, 0.9955, 0.905], ["O", "2a", 0.4484, 0.2623, 0.1981]], "relaxed_in": "r²SCAN", "starting_structure": "a measured one from the Crystallography Open Database", "slab": {"atoms": 108, "thickness_A": 20.8, "surface_cell": {"a": 8.72, "b": 9.09, "gamma": 90.0}}}, "ground_state": {"method": "r²SCAN", "program": "our DFT code", "energy_above_hull_meV_per_atom": 0, "magnetic_order_without_4f_moments": "none"}, "notes_on_the_results": {"notes": ["The gap is wider than any in our tests, so the band edges may be off by more than in those."]}, "run_times": {"this_property": ["The learned potential PET-OMat, first guess at the structure, which DFT may not use (36 atoms): 14 s on 4 vCPUs (AMD EPYC).", "The learned potential PET-OMat, screening and relaxations of candidate slabs, 4 runs: from 2.9 min (at most 128 atoms, 1 face) to 13 min (at most 128 atoms, 13 faces) on 16 vCPUs, summing to 28 min.", "Our DFT code, r²SCAN relaxation in a fixed cell, 6 runs (cell with vacuum): from 42 s (72 atoms, 4 k-points, 7 steps) to 1.7 min (108 atoms, 4 k-points, 9 steps) on 16 vCPUs, summing to 7.0 min.", "Our DFT code, r²SCAN single point, 12 runs: from 10 s (36 atoms, 30 k-points) to 53 s (108 atoms, 9 k-points, cell with vacuum) on 16 vCPUs, summing to 5.4 min.", "Our DFT code, r²SCAN single point with band energies, 3 runs (108 atoms, cell with vacuum): from 94 s (9 k-points, bands at 14 k-points) to 2.5 min (6 k-points, bands at 12 k-points) on 16 vCPUs, summing to 6.5 min.", "Our DFT code, r²SCAN single point with band energies, 2 runs (36 atoms, bands at 1 k-point): 51 s (12 k-points) and 65 s (16 k-points) on 4 vCPUs (Intel Xeon).", "Our DFT code, HSE06 single point with band energies (36 atoms, 12 k-points, bands at 3 k-points): 4.0 min on 16 vCPUs (AMD EPYC).", "Our DFT code, HSE06 single point, unfinished (72 atoms, 4 k-points, cell with vacuum): 5.0 h on 16 vCPUs (AMD EPYC).", "Our DFT code, HSE06 single point, 2 runs (72 atoms, 4 k-points, cell with vacuum): 25 to 26 min each on 32 vCPUs (AMD EPYC).", "Together these used 121 vCPU-hours.", "These runs were for 3 cuts of its faces together."]}}